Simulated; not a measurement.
{"formula": "CaMg14Sn", "space_group": "Amm2", "property": "plasma frequency and Fermi velocity", "method": {"name": "r²SCAN", "program": "The DFT code and BoltzTraP2 26.3.1", "known_error": "In our tests on 28 metals, its plasma frequencies missed the measured ones by 13% in the median and were mostly too high, most of all in the magnets Fe and FeSn, at 1.7 and 2.6 times the measured."}, "notes": ["BoltzTraP2 interpolated the bands from 1745 irreducible k-points. The sums over the Fermi surface are at 300 K, without spin–orbit coupling. The plasma frequency is Drude's, unscreened. All electrons are taken to have one mean free path λ, which isn't calculated. Correlations that make electrons heavier are left out."], "caution": "The crystal's structure or ground state is in some doubt; see the notes after the results.", "structure": {"cell": {"a": 10.42, "b": 6.353, "c": 11.355}, "sites": [["Ca", "2a", 0, 0, 0], ["Mg", "2b", 0.5, 0, 0.0026], ["Mg", "2b", 0.5, 0, 0.5003], ["Mg", "4c", 0.2431, 0, 0.3385], ["Mg", "4c", 0.2587, 0, 0.836], ["Mg", "4d", 0, 0.2449, 0.7503], ["Mg", "4e", 0.5, 0.2467, 0.253], ["Mg", "8f", 0.2575, 0.2505, 0.0903], ["Sn", "2a", 0, 0, 0.5088]], "relaxed_in": "r²SCAN", "starting_structure": "a calculated one from the Alexandria database"}, "values": {"plasma_frequency_eV": 4.58, "rms_fermi_velocity_1e5_m_per_s": 6.69, "resistivity_times_mean_free_path_1e-16_ohm_m2": 16.7, "lowest_plasma_frequency_eV": 4.21, "highest_plasma_frequency_eV": 4.87, "resistivity_times_mean_free_path_along_best_axis_1e-16_ohm_m2": 15.1, "resistivity_times_mean_free_path_along_worst_axis_1e-16_ohm_m2": 19.4}, "ground_state": {"method": "r²SCAN", "program": "dft", "energy_above_hull_meV_per_atom": 84, "magnetic_order": "none"}, "notes_on_the_results": {"notes": ["The plasma frequency is 4.87 eV along c, 4.64 along b and 4.21 along a, with a root mean square of 4.58. On their own k-mesh, these sums have 0.42 states per eV and atom at the Fermi level.", "The resistivity times λ is 15.1 × 10⁻¹⁶ Ω m² along c, 16.2 along b and 19.4 along a, with a harmonic mean of 16.7.", "The remaining notes are on the crystal's structure and ground state.", "Learned potentials relaxed some other structures of this formula and put them higher, and DFT didn't calculate them, so one may still be lower."]}, "run_times": {"this_property": ["r²SCAN single point with band energies, 9 runs (16 atoms, 120 k-points): from 24 s (bands at 52 k-points) to 2.7 min (bands at 1,745 k-points) on 16 vCPUs, summing to 10 min.", "BoltzTraP2, band interpolation and Boltzmann transport, 5 runs (16 atoms, 9 bands): from 5 s (52 irreducible k-points) to 19 s (1,745 irreducible k-points) on 4 vCPUs (Intel Xeon), summing to 44 s.", "Together these used 2.7 vCPU-hours."]}}